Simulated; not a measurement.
{"formula": "Zr5Si3", "space_group": "P6_3/mcm", "property": "vacancy", "of": {"defect": "Zr vacancy", "site": ["Zr", "4d", "1/3", "2/3", 0], "charge": 0}, "method": {"name": "r²SCAN supercell, relaxed in a fixed cell", "program": "dft", "known_error": "In 25 pure metals the vacancy's energy was 0.3 eV from the measured one on average and up to 1.1 eV off; no alloy or metallic compound was checked, and of magnetic compounds only two oxides, whose O vacancies were 0.3 and 0.9 eV too high."}, "notes": ["It is in a supercell of 48 atoms that repeats every 9.7 Å.", "In the compound the chemical potential of Zr is at most its element's, and wherever it is lower, the vacancy costs less by as much.", "An element's sites are numbered in the order in which the structure lists them."], "structure": {"cell": {"a": 7.998, "c": 5.572}, "sites": [["Zr", "4d", "1/3", "2/3", 0], ["Zr", "6g", 0.2544, 0, 0.25], ["Si", "6g", 0.6114, 0, 0.25]], "relaxed_in": "r²SCAN", "starting_structure": "a measured one from the Crystallography Open Database"}, "values": {"formation_energy_with_its_atom_put_in_its_element_eV": 2.87, "the_same_with_no_atom_moved_eV": 3.18, "element_as": "ω-Zr (space group P6/mmm, lower in r²SCAN than its usual form)", "change_of_net_moment_muB": 0.0}, "ground_state": {"method": "r²SCAN", "program": "dft", "energy_above_hull_meV_per_atom": 22, "magnetic_order": "none"}, "notes_on_the_results": {"notes": ["Of the sites that DFT relaxed, the cheapest is Zr1.", "Relaxing moves the nearest atoms: 8 Zr by 0.01 to 0.19 Å inwards; 6 Si by 0.01 Å outwards on average.", "A learned potential (PET-OMat) gave DFT its first guesses, and found no other low minimum by pushing the atoms around this vacancy. Also relaxed: Zr2, 0.96 eV higher (its largest move is Si's 0.20 Å). That comparison is only on the relaxation's coarser k-points."]}, "run_times": {"this_property": ["The learned potential PET-OMat, relaxations of a supercell with a vacancy (47 atoms, 2 defect positions): 30 s on 16 vCPUs (AMD EPYC).", "r²SCAN relaxation in a fixed cell, 3 runs (3×3×3 k-mesh, 4 steps): from 21 s (48 atoms) to 39 s (47 atoms) on 16 vCPUs (AMD EPYC), summing to 85 s.", "r²SCAN single point, 8 runs: from 13 s (16 atoms, 588 k-points) to 91 s (47 atoms, 3×3×3 k-mesh, spin-polarised) on 16 vCPUs, summing to 5.8 min.", "r²SCAN single point (16 atoms, 81 k-points): 9 s on 4 vCPUs (AMD EPYC).", "Together these used 2.1 vCPU-hours.", "Its runs, timed or not, include those on the perfect crystal, but not any shared ones behind its element's energy."]}}